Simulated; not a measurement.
{"formula": "Pd4Zn8In", "space_group": "Pmm2", "property": "electric field gradients and quadrupole couplings", "method": {"name": "r²SCAN", "program": "our DFT code", "known_error": "In our tests on 74 crystals, 83 quadrupole couplings of various elements lay typically 10% from the measured ones, and within 25% four times in five, though small ones can be far off."}, "notes": ["The gradients are for atoms at rest. Vzz is the tensor's principal value of largest size. A coupling is the size of eQVzz/h, for the isotope's tabulated quadrupole moment Q (Stone, IAEA, INDC(NDS)-0833, 2021). A site's number counts its element's sites in the structure's order.", "Spin–orbit coupling is left out, which can move the gradients at and beside In. In our tests it moved some heavy elements' by next to nothing, and Bi's in Bi₂Se₃ by over half."], "caution": "Some of these results are doubtful; see the notes after them.", "values": {"sites": {"Pd1": {"Vzz_1e21_V_per_m2": -5.09, "asymmetry": 0.08, "isotope": "105Pd", "quadrupole_coupling_size_MHz": 81.3, "highest_NQR_line_MHz": 24.4}, "Pd2": {"Vzz_1e21_V_per_m2": 3.17, "asymmetry": 0.67, "isotope": "105Pd", "quadrupole_coupling_size_MHz": 50.6, "highest_NQR_line_MHz": 14.1}, "Pd3": {"Vzz_1e21_V_per_m2": -2.74, "asymmetry": 0.68, "isotope": "105Pd", "quadrupole_coupling_size_MHz": 43.7, "highest_NQR_line_MHz": 12.2}, "Pd4": {"Vzz_1e21_V_per_m2": -8.2, "asymmetry": 0.09, "isotope": "105Pd", "quadrupole_coupling_size_MHz": 131, "highest_NQR_line_MHz": 39.2}, "Zn1": {"Vzz_1e21_V_per_m2": 3.75, "asymmetry": 0.58, "isotope": "67Zn", "quadrupole_coupling_size_MHz": 11.1, "highest_NQR_line_MHz": 3.14}, "Zn2": {"Vzz_1e21_V_per_m2": 3.09, "asymmetry": 0.61, "isotope": "67Zn", "quadrupole_coupling_size_MHz": 9.11, "highest_NQR_line_MHz": 2.57}, "Zn3": {"Vzz_1e21_V_per_m2": -2.79, "asymmetry": 0.27, "isotope": "67Zn", "quadrupole_coupling_size_MHz": 8.24, "highest_NQR_line_MHz": 2.44}, "Zn4": {"Vzz_1e21_V_per_m2": -3.52, "asymmetry": 0.45, "isotope": "67Zn", "quadrupole_coupling_size_MHz": 10.4, "highest_NQR_line_MHz": 3.01}, "Zn5": {"Vzz_1e21_V_per_m2": -1.68, "asymmetry": 0.21, "isotope": "67Zn", "quadrupole_coupling_size_MHz": 4.96, "highest_NQR_line_MHz": 1.47}, "Zn6": {"Vzz_1e21_V_per_m2": -1.34, "asymmetry": 0.46, "isotope": "67Zn", "quadrupole_coupling_size_MHz": 3.94, "highest_NQR_line_MHz": 1.14}, "Zn7": {"Vzz_1e21_V_per_m2": -3.09, "asymmetry": 0.75, "isotope": "67Zn", "quadrupole_coupling_size_MHz": 9.12, "highest_NQR_line_MHz": 2.52}, "Zn8": {"Vzz_1e21_V_per_m2": 4.88, "asymmetry": 0.22, "isotope": "67Zn", "quadrupole_coupling_size_MHz": 14.4, "highest_NQR_line_MHz": 4.28}, "In": {"Vzz_1e21_V_per_m2": 10.7, "asymmetry": 0.2, "Vzz_axis": "along b", "isotope": "115In", "quadrupole_coupling_size_MHz": 199, "highest_NQR_line_MHz": 33.1}}}, "structure": {"cell": {"a": 2.849, "b": 4.232, "c": 16.342}, "sites": [["Pd", "1a", 0, 0, 0], ["Pd", "1b", 0, 0.5, 0.1833], ["Pd", "1c", 0.5, 0, 0.4182], ["Pd", "1d", 0.5, 0.5, 0.6123], ["Zn", "1a", 0, 0, 0.2804], ["Zn", "1a", 0, 0, 0.5545], ["Zn", "1b", 0, 0.5, 0.4669], ["Zn", "1b", 0, 0.5, 0.8972], ["Zn", "1c", 0.5, 0, 0.139], ["Zn", "1c", 0.5, 0, 0.8631], ["Zn", "1d", 0.5, 0.5, 0.0422], ["Zn", "1d", 0.5, 0.5, 0.3222], ["In", "1a", 0, 0, 0.7163]], "relaxed_in": "r²SCAN", "starting_structure": "a calculated one from the Alexandria database"}, "ground_state": {"method": "r²SCAN", "program": "our DFT code", "energy_above_hull_meV_per_atom": 88, "magnetic_order": "none"}, "notes_on_the_results": {"notes": ["By Löwdin's projections, In's p orbital along the axis of Vzz holds 0.74 electrons, and the two across it 0.91 each on average. These counts move charge from anions to cations, so they compare only between sites with like neighbours, and to about 0.03 electron. In our tests an imbalance of under 0.2 electron followed the gradient poorly.", "The gradient at Pd1, Pd2, Pd3 and Pd4 is what is left of large parts that cancel. In our repeats of gradients over 0.3 × 10²¹ V/m² that passed our other checks, our DFT code's and VASP's sizes differed by over a quarter at 3 of 36 sites of Pd and 12 of 55 of Pt.", "At Pd1, Pd2, Pd3, Pd4, Zn1, Zn2, Zn3, Zn4, Zn5, Zn6, Zn7 and Zn8, a coarser mesh of k-points may change the gradient by up to a quarter, or by 0.04 × 10²¹ V/m² where it is small."]}, "run_times": {"this_property": ["Our DFT code, r²SCAN single point with electric field gradients, 2 runs (13 atoms): 19 s (432 k-points) and 45 s (960 k-points) on 16 vCPUs (Intel Xeon).", "Our DFT code, r²SCAN single point (13 atoms, 432 k-points): 40 s on 16 vCPUs (Intel Xeon).", "Together these used 28 vCPU-minutes."]}}